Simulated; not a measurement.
{"formula": "C20H13BrO5", "space_group": "P-1", "property": "relaxed structure and formation energy", "method": {"name": "r²SCAN+rVV10", "program": "dft", "known_error": "On molecular and organic crystals with hydrogen in our tests, none with a Hubbard U, it put 14 formation energies 0.1 eV per atom below their measured enthalpies, and made volumes 5% too small, on average. Its competing phases and elements may have used any of our builds. Put on one zero, their energies agreed within 0.13 meV per atom in nine of ten, but about one magnetic run in fifty ended in another state."}, "notes": ["The hull is built from a list of measured and predicted phases of these elements, in the same method. Most of those were relaxed by a learned potential and then loosely by DFT, which in a few left the potential's cell as it was.", "The formation energy leaves out zero-point energy, which matters with so much hydrogen.", "The cohesive energy is relative to free atoms, and not to free molecules.", "An organic compound can lie far above the hull and still keep, since its bonds change only over high barriers.", "The groups are judged by their atoms' distances, and leave out bonds to metals.", "A label such as C1 counts that element's sites, in the structure's order.", "The formation energy is relative to graphite, H₂ molecules, O₂ molecules and solid Br₂.", "Our list of phases has no other structure of this formula, so none was compared."], "caution": "Some of these results are doubtful; see the notes after them.", "values": {"formation_energy_eV_per_atom": -0.162, "energy_above_hull_meV_per_atom": 295, "cohesive_energy_eV_per_atom": 5.3, "band_gap_eV": 1.22, "gap_is_direct": false, "least_direct_gap_eV": 1.31, "density_g_per_cm3": 1.8, "volume_Å3_per_atom": 9.75, "magnetic_order": "none", "covalent_groups_of_non_metals_per_formula_unit": {"C20H13BrO5": 1}, "dimensions_of_bonding": 0, "is_polar": false, "nearest_neighbours_Å": {"C–H": 1.08, "C–O": 1.21, "C–C": 1.37, "C–Br": 1.9}, "neighbours": {"C1, C3, C6, C14 and C15": "3 C at 1.37 to 1.52 Å", "C2, C7, C10, C11, C16, C17 and C20": "1 H at 1.08 Å and 2 C at 1.38 to 1.41 Å (C–C–C 118 to 121°)", "C4, C5 and C8": "1 O at 1.21 to 1.22 Å and 2 C at 1.47 to 1.53 Å", "C9": "3 C (1 at 1.37, 1 at 1.48 and 1 at 1.50 Å)", "C12 and C18": "3 H at 1.09 Å and 1 O at 1.43 Å", "C13": "2 O at 1.39 and 1.41 Å and 2 C at 1.52 and 1.53 Å", "C19": "2 C at 1.38 and 1.39 Å (122° apart) and 1 Br at 1.90 Å", "H1, H2, H3, H4, H5, H6, H7, H8, H9, H10, H11, H12 and H13": "1 C at 1.08 to 1.09 Å", "O1, O2 and O3": "1 C at 1.21 to 1.22 Å", "O4 and O5": "2 C at 1.39 to 1.43 Å (116° apart)", "Br": "1 C at 1.90 Å"}, "lowest_mixture_of_other_formulas": [{"formula": "C", "share_of_atoms": 0.5}, {"formula": "(H3O)Br·3H2O", "space_group": "P2_1", "share_of_atoms": 0.359, "formation_energy_eV_per_atom": -0.999, "structure_is_from": "the Materials Project"}, {"formula": "H2O", "space_group": "R-3", "share_of_atoms": 0.077, "formation_energy_eV_per_atom": -1.067, "structure_is_from": "the Materials Project"}, {"formula": "CH4", "space_group": "I-43m", "share_of_atoms": 0.064, "formation_energy_eV_per_atom": -0.258, "structure_is_from": "the Materials Project"}], "energy_above_that_mixture_meV_per_atom": 295}, "structure": {"cell": {"a": 7.477, "b": 10.013, "c": 10.597, "alpha": 76.6, "beta": 81.07, "gamma": 83.89}, "sites": [["C", "2i", 0.0075, 0.1923, 0.1708], ["C", "2i", 0.0148, 0.6647, 0.8672], ["C", "2i", 0.0557, 0.8992, 0.2387], ["C", "2i", 0.0591, 0.0263, 0.6689], ["C", "2i", 0.0665, 0.7461, 0.2742], ["C", "2i", 0.0733, 0.875, 0.706], ["C", "2i", 0.1153, 0.5893, 0.7824], ["C", "2i", 0.1168, 0.1154, 0.0785], ["C", "2i", 0.151, 0.9623, 0.1236], ["C", "2i", 0.1719, 0.799, 0.6205], ["C", "2i", 0.1926, 0.6567, 0.6589], ["C", "2i", 0.2424, 0.4612, 0.3931], ["C", "2i", 0.2599, 0.6816, 0.2459], ["C", "2i", 0.2776, 0.8795, 0.0455], ["C", "2i", 0.3308, 0.7424, 0.1042], ["C", "2i", 0.3498, 0.9307, 0.9146], ["C", "2i", 0.4529, 0.6629, 0.0346], ["C", "2i", 0.457, 0.2919, 0.683], ["C", "2i", 0.4698, 0.8478, 0.8471], ["C", "2i", 0.4772, 0.2862, 0.0949], ["H", "2i", 0.0493, 0.3851, 0.0372], ["H", "2i", 0.1308, 0.478, 0.8106], ["H", "2i", 0.131, 0.5068, 0.4522], ["H", "2i", 0.2108, 0.3589, 0.3885], ["H", "2i", 0.2323, 0.8518, 0.5249], ["H", "2i", 0.2683, 0.5986, 0.5912], ["H", "2i", 0.311, 0.0346, 0.8668], ["H", "2i", 0.3667, 0.4529, 0.4376], ["H", "2i", 0.3823, 0.3494, 0.1488], ["H", "2i", 0.4004, 0.235, 0.779], ["H", "2i", 0.4117, 0.2515, 0.6075], ["H", "2i", 0.41, 0.4005, 0.6733], ["H", "2i", 0.4944, 0.5595, 0.0833], ["O", "2i", 0.0638, 0.3199, 0.6827], ["O", "2i", 0.1344, 0.0893, 0.5645], ["O", "2i", 0.1743, 0.1765, 0.9681], ["O", "2i", 0.2688, 0.5392, 0.2611], ["O", "2i", 0.3491, 0.7246, 0.3363], ["Br", "2i", 0.4296, 0.0821, 0.3285]], "relaxed_in": "r²SCAN+rVV10", "before_relaxation": {"source": "a measured one from the Crystallography Open Database", "space_group": "P-1", "cell": {"a": 7.741, "b": 10.308, "c": 10.958, "alpha": 74.42, "beta": 78.83, "gamma": 81.19}, "sites": [["C", "2i", 0.004, 0.1872, 0.1703], ["C", "2i", 0.0158, 0.6714, 0.8662], ["C", "2i", 0.0531, 0.8976, 0.2343], ["C", "2i", 0.062, 0.0305, 0.6729], ["C", "2i", 0.0648, 0.746, 0.2697], ["C", "2i", 0.0786, 0.88, 0.7102], ["C", "2i", 0.1183, 0.6013, 0.781], ["C", "2i", 0.1186, 0.1131, 0.079], ["C", "2i", 0.1479, 0.961, 0.1228], ["C", "2i", 0.1782, 0.8077, 0.6247], ["C", "2i", 0.1978, 0.6679, 0.662], ["C", "2i", 0.2312, 0.4594, 0.3894], ["C", "2i", 0.2551, 0.6801, 0.2428], ["C", "2i", 0.2766, 0.8792, 0.0443], ["C", "2i", 0.3284, 0.7424, 0.1031], ["C", "2i", 0.351, 0.9315, 0.9165], ["C", "2i", 0.449, 0.6634, 0.0322], ["C", "2i", 0.4708, 0.3013, 0.687], ["C", "2i", 0.4709, 0.8504, 0.8498], ["C", "2i", 0.4799, 0.2841, 0.094], ["H", "2i", 0.0387, 0.3748, 0.054], ["H", "2i", 0.1335, 0.5072, 0.8049], ["H", "2i", 0.1553, 0.5135, 0.4414], ["H", "2i", 0.1726, 0.384, 0.389], ["H", "2i", 0.2306, 0.853, 0.5438], ["H", "2i", 0.2652, 0.6186, 0.6064], ["H", "2i", 0.3196, 0.0213, 0.876], ["H", "2i", 0.339, 0.4267, 0.424], ["H", "2i", 0.4008, 0.3377, 0.1402], ["H", "2i", 0.4232, 0.2561, 0.7729], ["H", "2i", 0.4288, 0.2657, 0.627], ["H", "2i", 0.4334, 0.3966, 0.6727], ["H", "2i", 0.4819, 0.5734, 0.0711], ["O", "2i", 0.0609, 0.3173, 0.6909], ["O", "2i", 0.1343, 0.0942, 0.5704], ["O", "2i", 0.1826, 0.1749, 0.9739], ["O", "2i", 0.2715, 0.5406, 0.2601], ["O", "2i", 0.338, 0.7206, 0.3304], ["Br", "2i", 0.4265, 0.0778, 0.3225]]}}, "measured": ["Measured at an unlisted temperature: a = 7.741 Å, b = 10.308 Å, c = 10.958 Å, α = 74.42°, β = 78.83° and γ = 81.19° (Usman et al., Acta Crystallographica E, 2001; COD 2200450). The relaxed volume is 7.5% smaller. In the measured cell, the relaxed fractional coordinates put every atom but H within 0.18 Å of its measured place, and every H within 0.44 Å. A measured place of H is often rough, above all where it was found with X-rays, which hardly see H and put it too near the atom that it is bonded to."], "notes_on_the_results": {"notes": ["DFT reaches this structure both by itself and after a learned potential has taken the relaxation's first steps. No distortion of lower symmetry was looked for, except any that an order of spins or orbitals brings, so the crystal may be unstable against one.", "Its volume ends 7% smaller than in the measured structure from which it began. The calculation leaves out thermal and zero-point expansion.", "The strongest bonds, judged by their lengths, form separate C₂₀H₁₃O₅Br groups, and the shortest contact between those is H–H at 2.06 Å. Between atoms other than H it is C–O at 2.92 Å.", "No moments survive from a start with parallel spins.", "The band gap is indirect, from the zone-boundary point k = (0, 0.5, 0.5) to the zone-boundary point k = (0.5, 0.5, 0.5). The least direct gap lies at a point near k = (−0.31, 0.44, 0.34). Here k is in the reciprocal axes of the conventional cell.", "In our tests on crystals of molecules, so narrow a gap in r²SCAN+rVV10 was typically 25 to 40% narrower than HSE06's, which may itself be too narrow."]}, "run_times": {"relaxation_and_ground_state": ["The learned potential PET-MAD, first guess at the structure, which DFT may not use (78 atoms): 1.7 min on 4 vCPUs (AMD EPYC).", "r²SCAN+rVV10 single point, 2 runs (78 atoms, 12 k-points, spin-polarised): 11 to 15 s each on 16 vCPUs (AMD EPYC).", "r²SCAN+rVV10 relaxation, 5 runs (78 atoms): from 8 s (12 k-points, 2 steps) to 29 s (12 k-points, 14 steps) on 16 vCPUs (AMD EPYC), summing to 96 s.", "r²SCAN+rVV10 single point with band energies, 3 runs (78 atoms, 12 k-points): from 13 s (bands at 30 k-points) to 17 s (bands at 44 k-points) on 16 vCPUs (AMD EPYC), summing to 47 s.", "Together these used 52 vCPU-minutes."]}}